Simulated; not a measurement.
{"formula": "SrYCuSi3", "space_group": "Fmmm", "property": "Bader charges", "method": {"name": "r²SCAN, with Bader's analysis of the density", "program": "our DFT code", "known_error": "In our tests on over 100 crystals, our DFT code's and VASP's mean charges of an element differed by 0.01 e in the median, and by about 0.3 e at most, in perchlorates, where our DFT code's match a calculation with all the electrons."}, "notes": ["Sites are numbered by element in the order of the structure's list, and are given only where an element's atoms differ by 0.05 e or more.", "A Bader charge is not an oxidation state: in a salt it's usually smaller, and in an alloy it also counts how the atoms share the space.", "Our own script averages the atoms' charges, and gives any maximum of the density on a bond between two like atoms of a non-metal or metalloid to those atoms.", "Electrons between the atoms, as in an electride, count as an atom's unless the density has a maximum there."], "structure": {"cell": {"a": 8.047, "b": 8.622, "c": 14.138}, "sites": [["Sr", "8f", 0.25, 0.25, 0.25], ["Y", "8h", 0, 0.2406, 0], ["Cu", "8i", 0, 0, 0.334], ["Si", "8i", 0, 0, 0.164], ["Si", "16n", 0.2423, 0, 0.4179]], "relaxed_in": "r²SCAN", "starting_structure": "a calculated one from the Open Quantum Materials Database"}, "values": {"mean_charges_e": {"Sr": 1.33, "Y": 1.67, "Cu": -0.6, "Si": -0.8}, "charges_of_unlike_sites_e": {"Si1": -0.86, "Si2": -0.78}, "mean_basin_volumes_Å3": {"Sr": 17.8, "Y": 16.8, "Cu": 18.9, "Si": 23.0}}, "ground_state": {"method": "r²SCAN", "program": "our DFT code", "energy_above_hull_meV_per_atom": 51, "magnetic_order": "none"}, "run_times": {"this_property": ["Our DFT code, r²SCAN single point with Bader charges (12 atoms, 360 k-points): 10 s on 16 vCPUs (AMD EPYC)."]}}